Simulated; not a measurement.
{"formula": "Cu2MgSnTe4", "space_group": "Pmn2_1", "property": "spin–orbit splittings at the band edges", "method": {"name": "r²SCAN with spin–orbit coupling", "program": "dft", "known_error": "In our tests on 11 semiconductors with no atom heavier than tellurium, r²SCAN's split-off energies were typically 5% under the measured ones (in Carrier and Wei, arXiv:cond-mat/0403409), while its gaps are usually too narrow, and its spin splittings have had only one test against measurement (Sakano et al., arXiv:1205.3005)."}, "notes": ["The bands, and so the gap, were made self-consistent with spin–orbit coupling, with no atom moved.", "Coordinates of k are in the reciprocal axes of the conventional cell.", "The remaining notes are on the crystal's structure and ground state.", "r²SCAN+rVV10 puts Cu's and Ag's filled d levels too high, so such a compound's gap is typically 0.6 to 1.1 eV too narrow, and can close.", "With spin–orbit coupling a gap in r²SCAN+rVV10 is usually too narrow, so it needn't be nearer the real one than the gap without."], "caution": "Some of these results are doubtful; see the notes after them.", "values": {"r²SCAN_gap_without_the_coupling_eV": 0.47, "r²SCAN_gap_with_the_coupling_eV": 0.33, "valence_top_at": "Γ", "conduction_bottom_at": "near k = (0, 0.02, 0.33)", "valence_spin_splitting_meV": 0, "valence_spin_splitting_coefficient_α_eV_Å": 0.11, "conduction_spin_splitting_meV": 11}, "structure": {"cell": {"a": 8.724, "b": 7.537, "c": 7.184}, "sites": [["Cu", "4b", 0.2505, 0.1677, 0], ["Mg", "2a", 0, 0.662, 0.0028], ["Sn", "2a", 0, 0.3326, 0.502], ["Te", "2a", 0, 0.3082, 0.1133], ["Te", "2a", 0, 0.6863, 0.6146], ["Te", "4b", 0.2495, 0.8534, 0.1428]], "relaxed_in": "r²SCAN+rVV10", "starting_structure": "a calculated one from the Open Quantum Materials Database"}, "ground_state": {"method": "r²SCAN+rVV10", "program": "dft", "energy_above_hull_meV_per_atom": 35, "magnetic_order": "none"}, "notes_on_the_results": {"notes": ["r²SCAN's gap with the coupling, 0.33 eV, is well under HSE06's with spin–orbit coupling, 0.77, which can make the spin splittings many times too large.", "Without the coupling, the valence edge at Γ has three levels within 109 meV. With it, the second pair of levels there lies 65 meV lower than the first, and the third 531 meV lower. The closest fit to one threefold level has a split-off energy of 492 meV. That doesn't count as a value, since without the coupling another level lies 484 meV lower, and the coupling here may be strong enough to mingle the two.", "Without the coupling, the conduction edge isn't a threefold level that lies clear of the other bands, so it gets no split-off energy.", "Spins at the valence edge: the band's two branches lie within 1 meV of each other. Near Γ they part by 2αk, with a linear coefficient α of 0.11 eV Å along [0 1 0] and next to nothing across it. The spins keep mostly to one axis, along [1 0 0]. Their component along it makes up 99% of their squared length, with each direction of k weighted by its splitting squared. Rashba's pattern makes up 62% of the spins' squared length, with the same weights.", "Spins at the conduction edge: the band's two branches lie 11 meV apart. The edge lies 0.147 Å⁻¹ from the zone-boundary point k = (0, 0, 0.5), where time reversal makes them meet, and 184 meV lower than the band there. That is more than the splitting, so the edge has been moved by something else, and no linear coefficient describes it."]}, "run_times": {"this_property": ["r²SCAN single point, 2 runs (16 atoms): 20 s (24 k-points) and 51 s (96 k-points) on 4 vCPUs (AMD EPYC).", "r²SCAN single point with band energies, 2 runs (16 atoms, 48 k-points): 12 s (bands at 22 k-points) and 26 s (bands at 74 k-points) on 16 vCPUs (AMD EPYC).", "r²SCAN+SOC single point with band energies (16 atoms, 36 k-points, with a search for the band edges over many further k-points): 2.9 min on 16 vCPUs (AMD EPYC).", "Together these used 62 vCPU-minutes."]}}